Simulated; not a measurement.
{"formula": "TiMo2AlC2", "space_group": "P6_3/mmc", "property": "relaxed structure and formation energy", "method": {"name": "r²SCAN", "program": "dft", "known_error": "On alloys and other crystals with few anions or none in our tests, it missed measured formation enthalpies by 0.05 eV per atom and volumes by 1.5% on average. Its competing phases and elements may have used any of our builds. Put on one zero, their energies agreed within 0.13 meV per atom in nine of ten, but about one magnetic run in fifty ended in another state."}, "notes": ["A learned potential took the relaxation's first steps, and DFT finished it. No distortion of lower symmetry was looked for, except any that an order of spins or orbitals brings, so the crystal may be unstable against one.", "The hull is built from a list of measured and predicted phases of these elements, in the same method. Most of those were relaxed by a learned potential and then loosely by DFT, which in a few left the potential's cell as it was.", "In our tests the cohesive energies of 22 transition metals missed by 0.4 eV per atom on average, and a compound carries its elements' errors in proportion.", "The states at the Fermi level are averaged over about 0.1 eV.", "The formation energy is relative to ω-Ti (lower in r²SCAN than its usual form), bcc Mo, fcc Al and graphite.", "Our list of phases has no other structure of this formula, so none was compared."], "structure": {"cell": {"a": 2.988, "c": 18.74}, "sites": [["Ti", "2a", 0, 0, 0], ["Mo", "4f", "1/3", "2/3", 0.1336], ["Al", "2b", 0, 0, 0.25], ["C", "4f", "1/3", "2/3", 0.5684]], "relaxed_in": "r²SCAN", "before_relaxation": {"source": "a calculated one from the Open Quantum Materials Database", "space_group": "P6_3/mmc", "cell": {"a": 3.006, "c": 18.731}, "sites": [["Ti", "2a", 0, 0, 0], ["Mo", "4f", "1/3", "2/3", 0.1335], ["Al", "2b", 0, 0, 0.25], ["C", "4f", "1/3", "2/3", 0.5686]]}}, "values": {"formation_energy_eV_per_atom": -0.52, "energy_above_hull_meV_per_atom": 5, "cohesive_energy_eV_per_atom": 6.31, "band_gap_eV": 0.0, "states_at_fermi_level_per_eV_per_atom": 0.48, "unenhanced_sommerfeld_coefficient_mJ_per_K2_per_mol_of_atoms": 1.13, "density_g_per_cm3": 6.67, "volume_Å3_per_atom": 12.07, "magnetic_order": "none", "dimensions_of_bonding": 3, "is_polar": false, "nearest_neighbours_Å": {"Mo–C": 2.11, "Ti–C": 2.15, "Mo–Al": 2.78}, "neighbours": {"Ti": "6 C at 2.15 Å, 6 Ti at 2.99 Å and 6 Mo at 3.04 Å [TiC₆ octahedron]", "Mo": "3 C at 2.11 Å, 3 Al at 2.78 Å, 6 Mo at 2.99 Å and 3 Ti at 3.04 Å", "Al": "6 Mo at 2.78 Å and 6 Al at 2.99 Å [anticuboctahedron]", "C": "3 Mo at 2.11 Å and 3 Ti at 2.15 Å [CMo₃Ti₃ octahedron]"}, "lowest_mixture_of_other_formulas": [{"formula": "TiMoC2", "space_group": "P6_3/mmc", "share_of_atoms": 0.667, "formation_energy_eV_per_atom": -0.629, "structure_is_from": "our own calculations"}, {"formula": "Mo3Al8", "space_group": "C2/m", "share_of_atoms": 0.175, "formation_energy_eV_per_atom": -0.372, "structure_is_from": "the Materials Project"}, {"formula": "Mo3Al", "space_group": "Pm-3n", "share_of_atoms": 0.159, "formation_energy_eV_per_atom": -0.257, "structure_is_from": "the Materials Project"}], "energy_above_that_mixture_meV_per_atom": 5}, "notes_on_the_results": {"notes": ["Through its 6 C, Ti shares edges with 6 Ti and 6 Mo, and corners with 6 Mo. Through its 3 C, Mo shares edges with 3 Ti, and corners with 3 Ti and 6 Mo (Mo–C–Mo 90°). That count leaves out Al.", "The relaxed crystal is itself among the listed phases, one from OQMD.", "No lower state came from starting with parallel or opposed spins."]}, "run_times": {"relaxation_and_ground_state": ["r²SCAN single point, 10 runs: from 5 s (12 atoms, 288 k-points, light settings) to 71 s (24 atoms, 144 k-points, spin-polarised, light settings) on 4 vCPUs, summing to 3.2 min.", "r²SCAN single point (24 atoms, 144 k-points, spin-polarised, light settings): 14 s on 16 vCPUs (AMD EPYC).", "r²SCAN relaxation (12 atoms, 294 k-points, 6 steps): 21 s on 4 vCPUs (Intel Xeon Platinum 8488C).", "r²SCAN single point with band energies (12 atoms, 507 k-points, bands at 162 k-points): 10 s on 4 vCPUs (AMD EPYC 9R05).", "Together these used 19 vCPU-minutes."]}}